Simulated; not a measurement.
{"formula": "MgCrV(PO4)2F2", "space_group": "P-1", "property": "lattice thermal conductivity", "of": {"temperature_K": 300}, "method": {"name": "the phonons' Boltzmann equation with three-phonon, four-phonon and isotope scattering but none by spins, and wave-like tunnelling between branches, on forces from r²SCAN+U", "program": "The DFT code, phono3py 4.13 and FourPhonon 1.3, with our own scripts for the force constants", "known_error": "In our test of r²SCAN near 300 K on 44 crystals that are bonded in three dimensions, it lay typically 13% above single crystals' measured values and 50% above polycrystals', and one in ten was off by a factor of 2. None of those was a metal or a magnet, or held hydrogen."}, "notes": ["The crystal is taken as perfectly ordered, and any mixing of its elements on one kind of site, as in a solid solution, would usually lower the conductivity, and greatly if their masses differ widely.", "The conductivity is a mean over directions, for the perfect lattice as it is at 0 K, whether or not that survives to this temperature.", "The force constants were fitted to the forces in 70 randomly displaced supercells, with Born charges found by perturbation theory with PBEsol+U, on the crystal as relaxed in that, with a U of 2.8 eV on Cr and 2.4 eV on V.", "The forces are those of the antiferromagnetic state that was calculated, at 0 K. Heat that the spins carry is left out, and so is their scattering of phonons. That scattering would lower the lattice's part, above all where the spins are disordered. In our test at 300 K, MnF₂, MnO and MnTe, and NiO and Fe₂O₃ with a U, came out at 0.7 to 1.4 times their measured conductivities, but Cr₂O₃ at 3.4 times.", "The strongest bonds set the cubic forces' share, which says little of a loosely held atom.", "The carriers' medians are weighted by the heat that each mode carries, and that of the free path needn't be the product of the other two. These medians follow whichever modes still carry the heat, so more scattering can raise them.", "Branches are counted from the lowest at each wavevector.", "The phonons' mesh has 567 wavevectors, and a listed mode's share of the heat is that of all its equivalent wavevectors together. The modes nearest Γ also stand for the longer waves that the mesh misses, so their shares, and those of the lowest frequencies, depend on the mesh. The four-phonon rates are sampled at random, so the lifetime and share of a mode that is scattered mostly that way can be far off.", "Tunnelling between branches is in the conductivity, and is left out of the shares of the heat and of the medians.", "An element's sites are numbered in the order in which the structure lists them.", "The heat capacity and the diffusivity too are the vibrations' alone.", "Wavevectors q are in the reciprocal axes of the conventional cell.", "The remaining notes are on the crystal's structure and ground state.", "In our tests on oxides, the gap in r²SCAN with a U missed measured ones by 0.5 eV on average, and was about as often too wide as too narrow.", "r²SCAN+U can choose the wrong magnetic order, or give one to a crystal that really has none."], "structure": {"cell": {"a": 5.087, "b": 5.384, "c": 7.277, "alpha": 110.87, "beta": 108.65, "gamma": 91.8}, "sites": [["Mg", "1a", 0, 0, 0], ["Cr", "1c", 0, 0.5, 0], ["V", "1f", 0.5, 0, 0.5], ["P", "2i", 0.3834, 0.6038, 0.7453], ["O", "2i", 0.1791, 0.6812, 0.8688], ["O", "2i", 0.3095, 0.3103, 0.0897], ["O", "2i", 0.3231, 0.3014, 0.6261], ["O", "2i", 0.3466, 0.769, 0.6112], ["F", "2i", 0.1443, 0.8538, 0.2311]], "relaxed_in": "r²SCAN+U (U = 1 eV on Cr and 1 eV on V)", "starting_structure": "a calculated one from the Materials Project"}, "values": {"conductivity_W_per_m_K": 7.9, "conductivity_by_axis_W_per_m_K": {"a": 7.4, "b": 11, "c": 6.6}, "principal_conductivities_W_per_m_K": [5.5, 7.5, 11], "isotopically_pure_conductivity_W_per_m_K": 7.9, "conductivity_in_100_nm_grains_W_per_m_K": 6.1, "conductivity_by_axis_within_one_100_nm_grain_W_per_m_K": {"a": 5.9, "b": 8.2, "c": 5.0}, "frequency_below_which_heat_is_carried_in_100_nm_grains_cm-1": {"50%": 117, "90%": 287}, "percent_of_heat_by_the_lowest_three_branches_in_100_nm_grains": 55, "lattice_thermal_diffusivity_mm2_per_s": 3.3, "isochoric_heat_capacity_MJ_per_m3_K": 2.39, "heat_carriers": {"median_free_path_nm": 16, "median_speed_km_per_s": 3.5, "median_lifetime_ps": 4.7, "percent_of_heat_capacity_that_carries_half_the_heat": 2.4}, "frequency_below_which_heat_is_carried_cm-1": {"50%": 100, "90%": 253}, "percent_of_heat_by_frequency_cm-1": {"0 to 50": 15, "50 to 100": 35, "100 to 150": 23, "150 to 200": 11, "200 to 250": 6, "250 to 300": 3, "300 to 350": 2, "350 to 400": 2, "over 400": 3}, "percent_of_heat_by_branch": {"1": 23, "2": 27, "3": 13, "4": 6, "5": 4, "6": 3, "7 to 45": 24}, "modes_that_carry_the_most_heat": [{"branch": 3, "at": "q = (0, 1/9, 0)", "equivalent_wavevectors": 2, "frequency_cm-1": 65, "speed_km_per_s": 8.6, "lifetime_ps": 12, "percent_of_heat": 1.8}, {"branch": 2, "at": "q = (0, 1/9, −1/7)", "equivalent_wavevectors": 2, "frequency_cm-1": 38, "speed_km_per_s": 4.7, "lifetime_ps": 38, "percent_of_heat": 1.8}, {"branch": 2, "at": "q = (0, 1/9, 0)", "equivalent_wavevectors": 2, "frequency_cm-1": 34, "speed_km_per_s": 4.5, "lifetime_ps": 35, "percent_of_heat": 1.4}, {"branch": 2, "at": "q = (0, 0, 1/7)", "equivalent_wavevectors": 2, "frequency_cm-1": 35, "speed_km_per_s": 5.1, "lifetime_ps": 27, "percent_of_heat": 1.4}, {"branch": 2, "at": "q = (1/9, 0, 0)", "equivalent_wavevectors": 2, "frequency_cm-1": 38, "speed_km_per_s": 4.8, "lifetime_ps": 26, "percent_of_heat": 1.3}, {"branch": 1, "at": "q = (0, 0, 1/7)", "equivalent_wavevectors": 2, "frequency_cm-1": 33, "speed_km_per_s": 4.7, "lifetime_ps": 29, "percent_of_heat": 1.2}, {"branch": 1, "at": "q = (1/9, 0, −1/7)", "equivalent_wavevectors": 2, "frequency_cm-1": 29, "speed_km_per_s": 3.1, "lifetime_ps": 55, "percent_of_heat": 1.2}, {"branch": 2, "at": "q = (1/9, −1/9, 0)", "equivalent_wavevectors": 2, "frequency_cm-1": 50, "speed_km_per_s": 4.8, "lifetime_ps": 26, "percent_of_heat": 1.2}], "heat_capacity_weighted_anharmonic_linewidth_percent_of_frequency": 1.6, "cubic_forces_at_classical_thermal_displacements_percent_of_harmonic": 13, "four_phonon_percent_of_heat_carrying_phonons_scattering": 18, "tunnelling_percent_of_conductivity": 6}, "ground_state": {"method": "r²SCAN+U", "program": "dft", "energy_above_hull_meV_per_atom": 39, "magnetic_order": "antiferromagnetic"}, "notes_on_the_results": {"notes": ["The direction of the lowest principal value lies 11° from the normal to a and b.", "The conductivity would be 28% higher without four-phonon scattering, and 3% lower in the relaxation-time approximation.", "Our own correction for the longest sound waves, which phono3py's mesh samples poorly, gives 10% of the conductivity.", "The grains' walls are taken to scatter every phonon. The conductivity in grains includes 0.44 W/(m K) of tunnelling, which was calculated again with the walls' scattering added to the modes' widths. The values by axis within one grain include tunnelling.", "Tunnelling isn't calculated again for the mean values without four-phonon scattering and with one isotope of each element, but is held at 0.44 W/(m K).", "By the fitted force constants, the lowest optical mode at Γ is 94 cm⁻¹, with 90% of its kinetic energy on O (50% on O4 and 38% on O3); and the lowest mode of the waves that double the cell, at q = (1/2, 0, 1/2), is 67 cm⁻¹, with 39% of its kinetic energy on O (15% on O4 and 11% on O2), 23% on V, 12% on Cr and 11% on F. A mode can be low because its atoms are heavy, so these shares needn't show which atom is held most loosely.", "A separate calculation of its harmonic spectrum, by frozen waves, found no imaginary mode at its own wavevectors."]}, "run_times": {"this_property": ["Drawing of randomly displaced supercells: 6 s on 4 vCPUs (Intel Xeon).", "r²SCAN+U single point, 74 runs (spin-polarised): from 32 s (90 atoms, 2×2×2 k-mesh) to 4.5 min (150 atoms, 12 k-points) on 16 vCPUs, summing to 2.3 h.", "PBEsol+U single point, 3 runs (30 atoms, spin-polarised): from 10 s (30 k-points) to 18 s (120 k-points) on 16 vCPUs, summing to 41 s.", "PBEsol+U search for the lowest filling of the orbitals (30 atoms, 8 k-points, spin-polarised, light settings): 95 s on 4 vCPUs (Intel Xeon).", "PBEsol+U relaxation (30 atoms, 30 k-points, spin-polarised, 5 steps): 19 s on 16 vCPUs (AMD EPYC).", "PBEsol+U single point with band energies, 2 runs (30 atoms, 120 k-points, spin-polarised): 41 s (bands at 54 k-points) and 42 s (bands at 115 k-points) on 16 vCPUs.", "PBEsol+U DFPT permittivity and Born charges with their ground state (30 atoms, 60 k-points, further k-points of its own for the field's response, spin-polarised): 1.8 min on 16 vCPUs (AMD EPYC).", "phono3py and FourPhonon, phonon Boltzmann transport with three-phonon scattering and randomly sampled four-phonon processes, after a fit of force constants to given forces (15 atoms, 567 three-phonon q-points): 12 min on 16 vCPUs (AMD EPYC).", "Together these used 41 vCPU-hours."]}}